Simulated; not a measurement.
{"formula": "K2Te", "space_group": "Fm-3m", "property": "point defect", "of": {"defect": "Sr on K's site"}, "method": {"name": "HSE06 supercell at one k-point, with the atoms held where r²SCAN+rVV10 left them after a search in PBEsol, and corrected for its size", "program": "VASP 6.6.1, with our DFT code for the band gap and the permittivities, and pydefect 0.10.1 for the correction"}, "notes": ["Charges from +1 to −1 were calculated, in a supercell of 48 atoms whose images lie 14.1 Å apart. There, at one mean-value k-point, away from Γ, VASP relaxed ten defect structures with PBEsol, and then, with r²SCAN+rVV10, the best at each charge that the defect held. A relaxation stops, often at its first step in the second functional, once it is predicted to gain under 4 meV more in the first or 8 meV in the second, and that gain is counted. One that runs out of steps may have up to 50 meV left. The size correction (after Kumagai and Oba) uses a static permittivity of 5.4.", "Only the nearest neighbours are listed, so longer bonds may be left out.", "The remaining notes are on the crystal's structure and ground state.", "The gap in r²SCAN+rVV10 is typically 20 to 30% too narrow, by our tests.", "With spin–orbit coupling a gap in r²SCAN+rVV10 is usually too narrow, so it needn't be nearer the real one than the gap without."], "caution": "Some of these results are doubtful; see the notes after them.", "values": {"host_band_gap_eV": 2.99, "stable_charges": [1, 0], "transition_levels": [{"charges": "+1/0", "above_valence_band_eV": 2.85, "below_conduction_band_eV": 0.14, "kind": "shallow donor"}]}, "structure": {"cell": {"a": 8.12}, "sites": [["K", "8c", 0.25, 0.25, 0.25], ["Te", "4a", 0, 0, 0]], "relaxed_in": "r²SCAN+rVV10", "starting_structure": "a measured one from the Crystallography Open Database"}, "ground_state": {"method": "r²SCAN+rVV10", "program": "our DFT code", "energy_above_hull_meV_per_atom": 0, "magnetic_order": "none"}, "notes_on_the_results": {"notes": ["VASP then ran HSE06 on two of the defect's structures and on the perfect cell, with the atoms held. Those are the states that were stable in r²SCAN or might become so, and the hybrid hasn't tested any other charge. The valence-band top is the perfect cell's highest level, moved by r²SCAN's step from its k-point to the true top, and the gap of 3.0 eV is HSE06's by our DFT code. These values leave out spin–orbit coupling, which narrows the ground state's gap by 0.21 eV.", "As the Fermi level rises through the gap, the defect's charge goes from +1 to 0. (+1/0) is shallow: no deeper state of its electron was found, and a hydrogen-like model with a calculated band mass of 0.31 free-electron masses binds it by roughly 0.14 eV. No negative state was found to be stable in the gap.", "Counting from the valence-band top, the study from r²SCAN+rVV10's energies, in the same gap, has (+1/0) shallow, about 0.14 eV from the conduction-band bottom by a hydrogen-like model.", "At a charge of +1, it has 4 Te at 3.27 Å and 6 K at 4.19 Å, where K had 4 Te at 3.52 Å and 6 K at 4.06 Å.", "In HSE06 some of the charge is in a band at a charge of 0, so that state is left out.", "At a charge of −1 the extra electrons spread widely from each of the search's usual starting structures that settled in PBEsol, whose conduction band lies too low. So four distorted starting structures were relaxed again at a k-point where that band lies 0.80 eV higher. None gave a settled structure with those electrons localised in the gap. A DX centre isn't ruled out.", "These further numbers aren't settled. A state at a charge of 0 isn't counted, since some of the charge is in a band. If it is counted, then by HSE06's own states, at +1 and 0, (+1/0) lies 0.09 eV below the conduction-band bottom. The energy of so spread an electron depends on the cell. At its one k-point, the perfect crystal's lowest empty level lies 0.33 eV above the conduction-band bottom, and the electron gains up to 0.06 eV by exchange with itself.", "A shallow level's depth isn't the hybrid's own, since the model takes its mass and permittivity from the study in r²SCAN. HSE06 often makes so wide a gap too narrow, by a few tenths of an eV or, in the widest, by over 2 eV, so levels may lie further from one edge or both than is given, and one just inside the true gap may be missed.", "Another form of this crystal is 1 meV per atom lower, so this one may be unstable to a distortion that this supercell can't hold."], "on_the_method": {"known_error": "Twenty donors' levels were 0.13 eV from measured ones on average, but the eight deeper than 0.1 eV were 0.3 off and the worst 1.2."}}, "run_times": {"this_property": ["Our DFT code, r²SCAN single point, 2 runs (3 atoms): 4 s (4×4×4 k-mesh) and 4 s (7×7×7 k-mesh) on 4 vCPUs (AMD EPYC).", "Our DFT code, r²SCAN single point with band energies, 2 runs (3 atoms, 4×4×4 k-mesh): 3 s (bands at 12 k-points) and 4 s (bands at 33 k-points) on 4 vCPUs (AMD EPYC).", "Our DFT code, HSE06 single point with band energies (3 atoms, 4×4×4 k-mesh, bands at 1 k-point): 10 s on 16 vCPUs (AMD EPYC).", "Our DFT code, r²SCAN single point with band energies (3 atoms, 5×5×5 k-mesh, bands at 4 k-points): 5 s on 4 vCPUs (AMD EPYC).", "Our DFT code, r²SCAN DFPT Γ-point phonons, permittivity and Born charges with their ground state (3 atoms, 5×5×5 k-mesh, further k-points of its own for the field's response): 17 s on 4 vCPUs (AMD EPYC).", "pydefect, finite-size charge corrections, 10 runs: 2 to 3 s each on 4 vCPUs, summing to 21 s.", "Its runs, timed or not, include those on the perfect crystal, and the semilocal search for the defect's structures."]}}